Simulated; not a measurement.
{"what": "The passage of one Ru atom through monolayer 1H-MoSe₂ with two neighbouring empty Se columns.", "series": ["Metals through monolayer 1H-MoSe₂ with two neighbouring empty Se columns (the metal changes)", "Ru through openings in monolayer 1H-MoSe₂ (the opening changes)"], "method": "Plane-wave PAW DFT in our DFT code, with a smooth cutoff about 450 eV, Gaussian smearing of 0.01 eV, a dipole correction and a search for lower electronic states at each minimum and top. Structures, and every value that names no other method, are from r²SCAN+rVV10 on Γ alone, at its own lattice constant. The values of HSE06+rVV10, rev-vdW-DF2, RPBE are single points at those structures, and not their own minima or saddles. HSE06's rVV10 has our DFT code's own fitted damping. RPBE has no dispersion. Each value under energies includes the change that r²SCAN+rVV10 gave on a Γ-centred 3×3 k-mesh. The periodic cell is neutral, with one guest, and the sheet free-standing, with no substrate, metal film or field. Energies are static, with no zero-point or thermal terms, and with collinear spin and no spin–orbit coupling.", "search": "The learned potential PET-MAD-S 1.6 proposed the structures: it dropped the atom on up to ten spots of each face (or of one, where they're alike) and put it at 16 random places in the sheet, all within 3.1 Å of the defect's middle, and relaxed 12 ways through, of which 3 had their minima relaxed in DFT. The minima and tops given here were then relaxed in r²SCAN+rVV10, with every atom free and the cell fixed, the tops by a climbing elastic band. The atom was also dropped into the widest channel, and straight over the potential's best landing, in r²SCAN+rVV10 itself. The path is the lowest over all those hops, which may be joined through copies by symmetry. Hops that looked far lower than the highest weren't climbed. No path was tried on which the atom stays behind in place of one of the sheet's, so a lower route may exist. As the faces are alike, r²SCAN+rVV10 also climbed a band, with no proposal, from one or more of the stops on the lowest path found until then to the same stop turned over, so that the way out could be a copy of the way in. The landings and the path were chosen on the coarser k-mesh. In choosing the deepest minimum, one more within 0.15 eV of the lowest was also compared on the finer one.", "lab_check": "The barriers are unchecked, as we found no measured one for a metal's passage through a known opening. Against related measurements, mostly on supported sheets or bulk crystals, r²SCAN+rVV10 missed two of our marks. Taking a top under the free atom's energy plus 0.3 eV as passable, it gave 4 of 5 reported outcomes (3 of them inferred with DFT's help), but not the only one that was blocked, Au at bilayer silica. For K on graphene it gave a binding 46% (0.46 eV) stronger, and a height just over 7% lower, than those on graphite, against marks of 25% and 7%. It met our marks on 6 bond lengths in graphene's holes (1.2% off on average; 4 are EXAFS fits of N-doped carbon powders) and on adatoms' sites and magnetism (5 of 6 right, but not Co's site).", "known_errors": "The search can miss a lower path or minimum. A second one, with other random starts and twice the effort, moved 5 of 58 random cases' barriers by over 0.1 eV: one down by 0.4 eV (53%), and four up by 8 to 14%. Another learned potential led DFT to a barrier over 0.1 eV lower in 2 of 27 (by 4 to 5%), and to such a deeper minimum in 1 of 28 (by 7% of its binding). Cells about twice as large moved 10 barriers by 0.05 eV on average (1.5% of their mean, but 45% of the smallest), and their binding energies by up to 7%, though the cases that depend most on the k-mesh weren't among them. In 4 cases VASP, on the same structures, differed by up to 0.02 eV in the barrier (at most 8%) and up to 0.13 eV in the binding energy (29% of that one).", "definitions": "A minimum counts if the guest has pulled none of the sheet's atoms from its place and lies within 3.9 Å of the defect's axis, or else only where no other was found. A landing is the lowest such one that an atom dropped from that side relaxed into, which can lie within the sheet, or at which the proposed paths stopped at over 2.2 Å from the middle on that side, if the way from there has the same top. A barrier is the path's top over that landing, so it leaves out the energy to get away again afterwards. The binding energy is the free atom's and the empty sheet's, less that of the deepest minimum that counts, which needn't lie on the path. A height is over the sheet's middle plane, as that lies about the atom. The solid metal is hcp Ru.", "empty_sheet": {"cell": "Mo27Se50", "unstrained_lattice_constant_A": 3.304, "faces_are_alike": true, "widest_straight_channel_radius_to_the_nuclei_A": 2.0, "cell_moment_muB": {"r²SCAN+rVV10": 0.0, "HSE06+rVV10": 0.0, "rev-vdW-DF2": 0.0, "RPBE": 0.0}, "highest_filled_and_lowest_empty_level_from_the_upper_vacuum_eV": {"r²SCAN+rVV10": [-5.41, -4.77], "HSE06+rVV10": [-5.7, -4.52]}, "about": "This is the lowest form that was found from starts near the plain cut. One whose atoms have hopped to other sites could be lower.", "largest_move_as_the_opening_relaxed_A": 1.86}, "free_atom_moment_muB": {"r²SCAN+rVV10": 4.0, "HSE06+rVV10": 4.0, "rev-vdW-DF2": 4.0, "RPBE": 4.0}, "outcome": "In r²SCAN+rVV10 the cell's moment is 0 μB at the upper landing and 2 at the top, so the barrier assumes that the spin changes freely on the way. In r²SCAN+rVV10 the opening holds the atom 3.3 eV more tightly than the perfect sheet does, so getting away costs more than passing.", "energies": {"barrier_from_above_eV": {"r²SCAN+rVV10": 0.58, "HSE06+rVV10": 0.8, "rev-vdW-DF2": 0.47, "RPBE": 0.44}, "binding_energy_eV": {"r²SCAN+rVV10": 5.77, "HSE06+rVV10": 5.23, "rev-vdW-DF2": 6.3, "RPBE": 5.09}, "top_over_the_free_atom_eV": {"r²SCAN+rVV10": -4.96, "HSE06+rVV10": -4.56, "rev-vdW-DF2": -5.37, "RPBE": -4.22}, "top_over_the_deepest_minimum_eV": {"r²SCAN+rVV10": 0.81, "HSE06+rVV10": 0.67, "rev-vdW-DF2": 0.93, "RPBE": 0.87}, "deepest_minimum_over_the_solid_metal_eV": {"r²SCAN+rVV10": 0.9}, "top_over_the_solid_metal_eV": {"r²SCAN+rVV10": 1.71}, "deepest_minimum_over_an_adatom_on_the_perfect_sheet_eV": {"r²SCAN+rVV10": -3.3, "HSE06+rVV10": -3.05, "rev-vdW-DF2": -3.5, "RPBE": -3.18}, "top_over_an_adatom_on_the_perfect_sheet_eV": {"r²SCAN+rVV10": -2.49, "HSE06+rVV10": -2.38, "rev-vdW-DF2": -2.57, "RPBE": -2.32}}, "agreement": {"barrier_from_above": "The 4 functionals span 0.36 eV (62% of r²SCAN+rVV10's value), and agree on the sign.", "binding_energy": "The 4 functionals span 1.21 eV (21% of r²SCAN+rVV10's value), and agree on the sign.", "top_over_the_free_atom": "The 4 functionals span 1.15 eV (23% of r²SCAN+rVV10's value), and agree on the sign."}, "rates": {"about": "log₁₀ of the passages a second of an atom at the upper landing, by Arrhenius's law with an assumed, and not calculated, attempt frequency of 10¹³ per second. It leaves out getting away on the far side, and the atom's leaving by easier ways.", "at_100_C": {"r²SCAN+rVV10": 5.2, "HSE06+rVV10": 2.2, "rev-vdW-DF2": 6.7, "RPBE": 7.1, "spread_in_decades": 4.9}, "at_400_C": {"r²SCAN+rVV10": 8.7, "HSE06+rVV10": 7.0, "rev-vdW-DF2": 9.5, "RPBE": 9.7, "spread_in_decades": 2.7}}, "landing_from_above": {"height_A": 1.25, "nearest_neighbours_A": {"Mo": [2.44, 2.46, 2.59, 3.03], "Se": [2.52, 2.53, 2.54]}, "guest_hirshfeld_moment_muB": 0.56, "guest_bader_charge_e": -0.11, "largest_move_of_a_sheet_atom_A": 0.25, "cell_moment_muB": {"r²SCAN+rVV10": 0.0, "HSE06+rVV10": 0.0, "rev-vdW-DF2": 2.0, "RPBE": 0.0}, "highest_filled_and_lowest_empty_level_from_the_upper_vacuum_eV": {"r²SCAN+rVV10": [-5.16, -4.71], "HSE06+rVV10": [-5.41, -4.55]}}, "deepest_minimum": {"height_A": 1.35, "nearest_neighbours_A": {"Mo": [2.28, 2.42], "Se": [2.43, 2.45]}, "guest_hirshfeld_moment_muB": 0.0, "guest_bader_charge_e": -0.09, "sheet_bonds_opened": ["Mo–Mo from 2.35 to 4.14 Å"], "sheet_bonds_made": ["Mo–Mo from 4.05 to 2.35 Å"], "largest_move_of_a_sheet_atom_A": 1.54, "cell_moment_muB": {"r²SCAN+rVV10": 0.0, "HSE06+rVV10": 0.0, "rev-vdW-DF2": 0.0, "RPBE": 0.0}, "highest_filled_and_lowest_empty_level_from_the_upper_vacuum_eV": {"r²SCAN+rVV10": [-5.41, -4.76], "HSE06+rVV10": [-5.71, -4.64]}}, "top_of_the_path": {"height_A": 1.23, "nearest_neighbours_A": {"Mo": [2.32, 2.39, 2.91], "Se": [2.5, 2.53]}, "guest_hirshfeld_moment_muB": 0.35, "guest_bader_charge_e": -0.18, "sheet_bonds_opened": ["Mo–Mo from 2.35 to 3.28 Å"], "largest_move_of_a_sheet_atom_A": 0.8, "cell_moment_muB": {"r²SCAN+rVV10": 2.0, "HSE06+rVV10": 2.0, "rev-vdW-DF2": 2.0, "RPBE": 2.0}, "highest_filled_and_lowest_empty_level_from_the_upper_vacuum_eV": {"r²SCAN+rVV10": [-5.19, -4.73], "HSE06+rVV10": [-5.53, -4.66]}, "energy_of_bending_the_sheet_alone_eV": 1.78}, "path": {"about": "From above to below, in r²SCAN+rVV10, without the finer mesh. Energies count from the landing from above, and the images' include the smearing's entropy.", "steps": [{"minimum_eV": 0.0, "height_A": 1.25, "nearest_neighbours_A": {"Mo": [2.44, 2.46, 2.59, 3.03], "Se": [2.52, 2.53, 2.54]}}, {"hop": "climbed", "top_eV": 0.6, "images_height_A": [1.25, 1.23, 1.21, 0.82, 1.19], "images_eV": [0.0, 0.6, -0.13, 0.26, 0.02], "images_cell_moment_muB": [0.0, 2.0, 0.0, 0.0, 0.0], "its_dips_relaxed": [{"minimum_eV": -0.23, "height_A": 1.35, "nearest_neighbours_A": {"Mo": [2.28, 2.42], "Se": [2.43, 2.45]}}]}, {"minimum_eV": 0.02, "height_A": 1.19, "nearest_neighbours_A": {"Mo": [2.38, 2.49, 2.69, 3.02], "Se": [2.54, 2.55, 2.56]}}, {"hop": "climbed", "top_eV": 0.34, "images_height_A": [1.19, 1.04, 0.93, 0.68, 0.11, -0.23, -0.78, -1.0, -1.19], "images_eV": [0.02, 0.22, 0.34, 0.24, 0.09, 0.17, 0.24, 0.28, 0.02], "images_cell_moment_muB": [0.0, 0.0, 0.0, 0.0, 0.0, 0.0, 0.0, 0.0, 0.0], "its_dips_relaxed": [{"minimum_eV": 0.04, "height_A": 0.0, "nearest_neighbours_A": {"Mo": [2.2, 2.38, 2.67], "Se": [2.58, 2.58]}}]}, {"minimum_eV": 0.02, "height_A": -1.19, "nearest_neighbours_A": {"Mo": [2.38, 2.49, 2.69, 3.02], "Se": [2.54, 2.55, 2.56]}}, {"hop": "a copy of another by symmetry", "top_eV": 0.6, "images_height_A": [-1.19, -0.82, -1.21, -1.23, -1.25], "images_eV": [0.02, 0.26, -0.13, 0.6, 0.0], "images_cell_moment_muB": [0.0, 0.0, 0.0, 2.0, 0.0], "its_dips_relaxed": [{"minimum_eV": -0.23, "height_A": -1.35, "nearest_neighbours_A": {"Mo": [2.28, 2.42], "Se": [2.43, 2.45]}}]}, {"minimum_eV": 0.0, "height_A": -1.25, "nearest_neighbours_A": {"Mo": [2.44, 2.46, 2.59, 3.03], "Se": [2.52, 2.53, 2.54]}}], "crosses_this_far_from_the_axis_A": 1.6, "higher_paths_tops_eV": [0.81, 0.81, 1.08]}, "structures": {"about": "Cartesian positions in Å, from r²SCAN+rVV10, of the guest and of 24 of the sheet's atoms about its way.", "cell": [[14.866, 8.583, 0.0], [-14.866, 8.583, 0.0], [0.0, 0.0, 17.0]], "empty": ["Mo 2.14 -0.85 0.00", "Se 3.93 -1.35 1.68", "Se 3.93 -1.35 -1.68", "Se -3.90 1.49 1.64", "Se -3.90 1.49 -1.64", "Mo -0.38 -0.86 0.00", "Mo -2.23 2.57 0.00", "Se -2.41 4.35 1.70", "Se -2.41 4.35 -1.70", "Mo 0.11 2.32 0.00", "Se 0.83 0.56 1.72", "Se 0.83 0.56 -1.72", "Mo -0.78 5.26 0.00", "Se 0.81 4.11 1.64", "Se 0.81 4.11 -1.64", "Mo 4.16 2.47 0.00", "Mo -2.32 -3.28 0.00", "Se -0.70 -4.23 1.68", "Se -0.70 -4.23 -1.68", "Mo 0.88 -3.24 0.00", "Se -5.62 -1.36 1.63", "Mo -3.90 -0.42 0.00", "Se -2.21 -1.35 1.67", "Se -2.21 -1.35 -1.67"], "landing_from_above": ["Ru -1.50 0.84 1.30", "Mo 2.08 -0.94 -0.02", "Se 3.93 -1.34 1.64", "Se 3.92 -1.34 -1.68", "Se -3.92 1.46 1.78", "Se -3.90 1.51 -1.56", "Mo -0.43 -0.93 -0.03", "Mo -2.38 2.75 0.07", "Se -2.48 4.50 1.76", "Se -2.41 4.43 -1.74", "Mo 0.17 2.41 0.09", "Se 0.97 0.59 1.78", "Se 0.83 0.58 -1.66", "Mo -0.80 5.28 0.03", "Se 0.82 4.16 1.69", "Se 0.76 4.11 -1.65", "Mo 4.32 2.50 -0.03", "Mo -2.31 -3.32 -0.02", "Se -0.69 -4.27 1.67", "Se -0.68 -4.26 -1.68", "Mo 0.92 -3.29 -0.01", "Se -5.67 -1.41 1.67", "Mo -3.94 -0.47 0.07", "Se -2.30 -1.51 1.79", "Se -2.24 -1.40 -1.68"], "deepest_minimum": ["Ru -1.17 0.70 1.37", "Mo 2.17 -0.87 -0.07", "Se 3.98 -1.37 1.63", "Se 3.99 -1.38 -1.72", "Se -4.18 1.48 1.77", "Se -4.04 1.47 -1.60", "Mo -0.37 -0.76 -0.19", "Mo -2.49 2.32 0.16", "Se -2.43 4.27 1.72", "Se -2.39 4.18 -1.60", "Mo 1.65 2.32 0.01", "Se 1.23 0.65 1.86", "Se 1.03 0.55 -1.81", "Mo -0.77 5.14 0.04", "Se 0.97 4.13 1.66", "Se 0.92 4.12 -1.63", "Mo 3.98 2.57 -0.02", "Mo -2.32 -3.24 -0.02", "Se -0.71 -4.18 1.65", "Se -0.71 -4.21 -1.68", "Mo 0.92 -3.21 -0.04", "Se -5.75 -1.39 1.67", "Mo -4.05 -0.40 0.08", "Se -2.39 -1.37 1.79", "Se -2.29 -1.30 -1.70"], "top_of_the_path": ["Ru -1.20 0.83 1.23", "Mo 2.14 -0.97 -0.09", "Se 3.97 -1.40 1.61", "Se 4.00 -1.41 -1.72", "Se -3.98 1.51 1.73", "Se -3.95 1.49 -1.61", "Mo -0.40 -0.83 -0.17", "Mo -2.39 2.55 0.06", "Se -2.44 4.38 1.69", "Se -2.40 4.35 -1.71", "Mo 0.89 2.48 0.06", "Se 1.22 0.54 1.77", "Se 0.97 0.52 -1.78", "Mo -0.78 5.24 0.01", "Se 0.82 4.26 1.75", "Se 0.85 4.22 -1.69", "Mo 3.91 2.43 0.02", "Mo -2.30 -3.27 -0.02", "Se -0.69 -4.22 1.66", "Se -0.69 -4.23 -1.69", "Mo 0.94 -3.27 -0.03", "Se -5.67 -1.38 1.68", "Mo -3.95 -0.42 0.07", "Se -2.27 -1.41 1.75", "Se -2.27 -1.36 -1.72"]}, "run_times": ["relaxation with r²SCAN+rVV10 in our DFT code (3 atoms): 7 s on 8 vCPUs (AMD EPYC).", "starting structures, relaxed by the learned potential PET-MAD-S 1.6 (77 atoms): 75 s on 4 vCPUs (AMD EPYC).", "r²SCAN+rVV10 relaxations in our DFT code, with searches for lower electronic states, 36 runs (77 to 78 atoms): 185 to 1,633 s each on 16 vCPUs (AMD EPYC).", "a search for resting places and paths, by the learned potential PET-MAD-S 1.6 (78 atoms): 1,583 s on 8 vCPUs (Intel Xeon).", "r²SCAN+rVV10 climbing elastic band in our DFT code, with a search for lower electronic states at its top, 12 runs (78 atoms): 1,104 to 3,867 s each on 16 vCPUs (AMD EPYC, Intel Xeon).", "single points in our DFT code, with searches for lower electronic states, by r²SCAN+rVV10, rev-vdW-DF2, RPBE, 6 runs (1 to 78 atoms): 30 to 1,188 s each on 16 vCPUs (AMD EPYC).", "HSE06+rVV10 single point in our DFT code, started from r²SCAN+rVV10's, with searches for lower electronic states, 4 runs (1 to 78 atoms): 26 to 102 s each on one H200.", "HSE06+rVV10 single point in our DFT code, started from r²SCAN+rVV10's, with searches for lower electronic states (78 atoms): 104 s on one H100.", "single points in our DFT code, with searches for lower electronic states, by r²SCAN+rVV10 (77 atoms): 430 s on 16 vCPUs (AMD EPYC).", "r²SCAN+rVV10 relaxation of the solid metal in our DFT code (2 atoms): 10 s on 8 vCPUs (AMD EPYC)."]}